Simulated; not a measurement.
{"formula": "Ba4BiInO8", "space_group": "Cmmm", "property": "vacancy", "of": {"defect": "O vacancy", "site": ["O", "8o", 0.2465, 0, 0.2436], "charge": 0}, "method": {"name": "r²SCAN supercell, relaxed in a fixed cell", "program": "dft", "known_error": "In 25 pure metals the vacancy's energy was 0.3 eV from the measured one on average and up to 1.1 eV off, and O's in twelve oxides 0.8 eV and up to 1.9; no alloy or metallic compound was checked, and of magnetic compounds only two oxides, whose O vacancies were 0.3 and 0.9 eV too high."}, "notes": ["It is in a supercell of 84 atoms that repeats every 12.1 Å.", "In the compound the chemical potential of O is at most its element's, and wherever it is lower, the vacancy costs less by as much.", "Only the neutral defect was calculated, though in a crystal with a gap a charged one may cost less.", "An element's sites are numbered in the order in which the structure lists them.", "The values leave out spin–orbit coupling.", "The remaining notes are on the crystal's structure and ground state.", "The gap of an oxide of Zn, Cd, In or tetravalent Sn in r²SCAN is often half the real one."], "structure": {"cell": {"a": 6.022, "b": 13.324, "c": 6.026}, "sites": [["Ba", "4i", 0, 0.3556, 0], ["Ba", "4j", 0, 0.1472, 0.5], ["Bi", "2a", 0, 0, 0], ["In", "2c", 0.5, 0, 0.5], ["O", "4i", 0, 0.1596, 0], ["O", "4j", 0, 0.3395, 0.5], ["O", "8o", 0.2465, 0, 0.2436]], "relaxed_in": "r²SCAN", "starting_structure": "a calculated one, made by putting other elements into a structure from the Materials Project or the Crystallography Open Database and relaxing it with the learned potential PET-OMat"}, "values": {"formation_energy_with_its_atom_put_in_its_element_eV": 2.55, "the_same_with_no_atom_moved_eV": 3.63, "element_as": "O₂ molecules", "change_of_net_moment_muB": 0.0}, "ground_state": {"method": "r²SCAN", "program": "dft", "energy_above_hull_meV_per_atom": 0, "magnetic_order": "none"}, "notes_on_the_results": {"notes": ["Of the sites that DFT relaxed, the cheapest is O3.", "Relaxing moves the nearest atoms: 1 Bi by 0.18 Å inwards; 1 In by 0.01 Å inwards.", "The crystal's gap in r²SCAN is 1.92 eV, and the vacancy leaves 2.0 electrons in it, about 0.7 eV above the valence band.", "A learned potential (PET-OMat) gave DFT its first guesses, and found no other low minimum by pushing the atoms around this vacancy. From the undistorted crystal, DFT reached the same energy. Also relaxed: O1, 0.54 eV higher (its largest move is Bi's 0.20 Å and its highest filled level lies about 0.7 eV above the valence band); O2, 1.19 eV higher (its largest move is O's 0.33 Å and its highest filled level lies about 1.7 eV above the valence band)."]}, "run_times": {"this_property": ["The learned potential PET-OMat, relaxations of a supercell with a vacancy (83 atoms, 3 defect positions): 73 s on 16 vCPUs (AMD EPYC).", "r²SCAN relaxation in a fixed cell, 6 runs (9 k-points): from 38 s (83 atoms, 6 steps) to 61 s (83 atoms, 8 steps) on 16 vCPUs (AMD EPYC), summing to 4.7 min.", "r²SCAN single point, 14 runs (83 atoms): from 24 s (9 k-points) to 55 s (9 k-points, spin-polarised) on 16 vCPUs (AMD EPYC), summing to 9.3 min.", "r²SCAN single point, 2 runs (14 atoms): 9 s (54 k-points) and 12 s (96 k-points) on 4 vCPUs (AMD EPYC).", "Together these used 4.1 vCPU-hours.", "Its runs, timed or not, include those on the perfect crystal, but not any shared ones behind its element's energy."]}}